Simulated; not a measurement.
{"formula": "Fe3Te4", "space_group": "R-3", "property": "electric field gradients and quadrupole couplings", "method": {"name": "r²SCAN", "program": "dft", "known_error": "In our tests on 74 crystals, none a known magnet or with a U, 83 quadrupole couplings lay typically 10% from the measured ones, but small ones can be far off, and in four salts with nearly degenerate d orbitals Fe's Mössbauer splittings were mostly 1.6 to 3 times too large."}, "notes": ["The gradients are for atoms at rest. Vzz is the tensor's principal value of largest size. A site's number counts its element's sites in the structure's order.", "Spin–orbit coupling is left out, which can move the gradients at and beside Te. In our tests it moved some heavy elements' by next to nothing, and Bi's in Bi₂Se₃ by over half.", "The gradients are those of the magnetic state, whose order, uneven filling of the orbitals or slight distortion can give a site a gradient or an asymmetry that the structure's symmetry forbids. Where it makes a site's atoms differ, the largest is given.", "The remaining notes are on the crystal's structure and ground state.", "r²SCAN can give a metal moments that are too large, or that the real one lacks, and can choose the wrong order."], "caution": "Some of these results are doubtful; see the notes after them.", "values": {"sites": {"Fe": {"Vzz_1e21_V_per_m2": -5.12, "asymmetry": 0.28, "Vzz_axis": "at right angles to c"}, "Te1": {"Vzz_1e21_V_per_m2": -4.13, "asymmetry": 0.0}, "Te2": {"Vzz_1e21_V_per_m2": 15.3, "asymmetry": 0.67}}}, "structure": {"cell": {"a": 10.032, "c": 11.253}, "sites": [["Fe", "18f", 0.0079, 0.1465, 0.3955], ["Te", "6c", 0, 0, 0.2019], ["Te", "18f", 0.0155, 0.3687, 0.2494]], "relaxed_in": "r²SCAN", "starting_structure": "a calculated one from the Open Quantum Materials Database"}, "ground_state": {"method": "r²SCAN", "program": "dft", "energy_above_hull_meV_per_atom": 74, "magnetic_order": "ferromagnetic"}, "notes_on_the_results": {"notes": ["By Löwdin's projections, Fe's d orbitals hold 6.76 electrons, and dxy + dx²−y² − (dxz + dyz)/2 − dz² is −0.21, with z along the axis of Vzz. These counts move charge from anions to cations, so they compare only between sites with like neighbours, and to about 0.03 electron. A positive imbalance makes Vzz more positive, but uneven p orbitals, which aren't counted, often outweigh it.", "At Te1 and Te2, a coarser mesh of k-points may change the gradient by up to a quarter, or by 0.04 × 10²¹ V/m² where it is small."]}, "run_times": {"this_property": ["r²SCAN single point with electric field gradients, 2 runs (14 atoms, spin-polarised): 64 s (275 k-points) and 2.3 min (648 k-points) on 16 vCPUs (AMD EPYC).", "r²SCAN single point (14 atoms, 275 k-points, spin-polarised): 71 s on 16 vCPUs (AMD EPYC).", "Together these used 73 vCPU-minutes."]}}